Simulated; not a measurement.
{"formula": "Pd7Sn3", "space_group": "C2/m", "property": "electric field gradients and quadrupole couplings", "method": {"name": "r²SCAN", "program": "our DFT code", "known_error": "In our tests on 74 crystals, 83 quadrupole couplings of various elements lay typically 10% from the measured ones, and within 25% four times in five, though small ones can be far off."}, "notes": ["The gradients are for atoms at rest. Vzz is the tensor's principal value of largest size. A coupling is the size of eQVzz/h, for the isotope's tabulated quadrupole moment Q (Stone, IAEA, INDC(NDS)-0833, 2021). A site's number counts its element's sites in the structure's order.", "Spin–orbit coupling is left out, which can move the gradients at and beside Sn. In our tests it moved some heavy elements' by next to nothing, and Bi's in Bi₂Se₃ by over half."], "caution": "Some of these results are doubtful; see the notes after them.", "values": {"sites": {"Pd1": {"Vzz_1e21_V_per_m2": -8.31, "asymmetry": 0.26, "Vzz_axis": "along b", "isotope": "105Pd", "quadrupole_coupling_size_MHz": 133, "highest_NQR_line_MHz": 39.2}, "Pd2": {"Vzz_1e21_V_per_m2": 4.66, "asymmetry": 0.27, "Vzz_axis": "at 20° to its shortest bond (to Sn)", "isotope": "105Pd", "quadrupole_coupling_size_MHz": 74.4, "highest_NQR_line_MHz": 22.0}, "Pd3": {"Vzz_1e21_V_per_m2": -5.84, "asymmetry": 0.12, "Vzz_axis": "at 74° to its shortest bond (to Sn)", "isotope": "105Pd", "quadrupole_coupling_size_MHz": 93.1, "highest_NQR_line_MHz": 27.9}, "Pd4": {"Vzz_1e21_V_per_m2": -7.71, "asymmetry": 0.27, "Vzz_axis": "at 90° to its shortest bond (to Sn)", "isotope": "105Pd", "quadrupole_coupling_size_MHz": 123, "highest_NQR_line_MHz": 36.4}, "Sn1": {"Vzz_1e21_V_per_m2": 8.09, "asymmetry": 0.31}, "Sn2": {"Vzz_1e21_V_per_m2": 10.2, "asymmetry": 0.73}}}, "structure": {"cell": {"a": 14.358, "b": 4.17, "c": 5.686, "beta": 103.99}, "sites": [["Pd", "2a", 0, 0, 0], ["Pd", "4i", 0.2026, 0, 0.6326], ["Pd", "4i", 0.3831, 0, 0.1445], ["Pd", "4i", 0.4124, 0, 0.6631], ["Sn", "2c", 0, 0, 0.5], ["Sn", "4i", 0.1914, 0, 0.1534]], "relaxed_in": "r²SCAN", "starting_structure": "a calculated one from the Alexandria database"}, "ground_state": {"method": "r²SCAN", "program": "our DFT code", "energy_above_hull_meV_per_atom": 33, "magnetic_order": "none"}, "notes_on_the_results": {"notes": ["By Löwdin's projections, Pd1's d orbitals hold 9.38 electrons, and dxy + dx²−y² − (dxz + dyz)/2 − dz² is −0.10, with z along the axis of Vzz; Pd3's d orbitals hold 9.38 electrons, and dxy + dx²−y² − (dxz + dyz)/2 − dz² is −0.03, with z along the axis of Vzz; Pd4's d orbitals hold 9.41 electrons, and dxy + dx²−y² − (dxz + dyz)/2 − dz² is −0.10, with z along the axis of Vzz. These counts move charge from anions to cations, so they compare only between sites with like neighbours, and to about 0.03 electron. A positive imbalance makes Vzz more positive, but uneven p orbitals, which aren't counted, often outweigh it.", "The gradient at Pd1, Pd2, Pd3 and Pd4 is what is left of large parts that cancel. In our repeats of gradients over 0.3 × 10²¹ V/m² that passed our other checks, our DFT code's and VASP's sizes differed by over a quarter at 3 of 36 sites of Pd and 12 of 55 of Pt.", "At Sn1 and Sn2, a coarser mesh of k-points may change the gradient by up to a quarter, or by 0.04 × 10²¹ V/m² where it is small."]}, "run_times": {"this_property": ["Our DFT code, r²SCAN single point with electric field gradients, 2 runs (10 atoms): 31 s (1,296 k-points) and 66 s (2,646 k-points) on 16 vCPUs (AMD EPYC).", "Our DFT code, r²SCAN single point (10 atoms, 576 k-points): 19 s on 16 vCPUs (AMD EPYC).", "Together these used 31 vCPU-minutes."]}}